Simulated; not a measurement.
{"formula": "La3MnWO6S3", "space_group": "P6_3/m", "property": "phonon spectrum", "method": {"name": "harmonic phonons by finite displacements in r²SCAN", "program": "Our DFT code for the forces and phonopy 4.13 for the interpolation, with our own scripts for the force constants and sums", "known_error": "In our tests of r²SCAN, 11 of 136 crystals with a measured structure had an imaginary mode, and in 7 crystals whose lowest mode was at 20i to 73i cm⁻¹, VASP's lay within 9 cm⁻¹ of it."}, "notes": ["The force constants are from frozen waves at 8 distinct wavevectors, on a superlattice that is at least 11 Å across.", "Its magnetic state has less symmetry than its space group, as has any distortion that comes with it, which can split modes, and where it makes two kinds of one named point, the softer is listed.", "The zone's boundary is listed only where a wave doubles the cell.", "The dispersion's lines are in the reciprocal axes of the conventional cell, and run from Γ up to the wave that doubles the primitive cell. A point with * is interpolated, which is least sure for the lowest branches, and can make a real mode imaginary. The moments make some equivalent directions unlike. Each line is only one of those, and its indices don't say which. Without the LO–TO splitting, its longitudinal modes may be too low at ζ = 0, and any interpolated point is less sure.", "A negative frequency is an imaginary one.", "The values leave out spin–orbit coupling.", "The remaining notes are on the crystal's structure and ground state.", "r²SCAN can choose the wrong magnetic order, or give one to a crystal that really has none."], "caution": "Some of these results are doubtful; see the notes after them.", "structure": {"cell": {"a": 9.466, "c": 5.554}, "sites": [["La", "6h", 0.4081, 0.0888, 0.25], ["Mn", "2b", 0, 0, 0], ["W", "2c", "1/3", "2/3", 0.25], ["O", "12i", 0.1631, 0.5288, 0.0267], ["S", "6h", 0.0447, 0.8179, 0.25]], "relaxed_in": "r²SCAN", "starting_structure": "a calculated one from the Alexandria database"}, "values": {"has_imaginary_modes": true, "most_imaginary_frequency_cm-1": -132, "most_imaginary_at": "M", "highest_frequency_cm-1": 770, "optical_frequencies_at_gamma_cm-1": [-126, -126, -102, 80, 83, 83, 94, 95, 95, 95, 98, 106, 106, 112, 112, 117, 117, 126, 132, 135, 135, 148, 152, 152, 153, 153, 166, 166, 166, 192, 192, 192, 218, 218, 224, 227, 234, 234, 242, 242, 242, 248, 258, 258, 262, 269, 270, 270, 274, 304, 304, 320, 320, 320, 324, 336, 343, 347, 347, 376, 376, 425, 425, 470, 470, 499, 499, 502, 502, 542, 542, 545, 571, 579, 584, 584, 599, 631, 631, 764, 769], "frequencies_at_zone_boundary_cm-1": {"M": [-132, -126, -100, 54, 56, 57, 60, 81, 83, 86, 87, 97, 99, 101, 103, 104, 110, 111, 118, 118, 122, 124, 130, 138, 147, 152, 153, 154, 164, 165, 178, 182, 187, 193, 196, 206, 221, 230, 231, 234, 235, 241, 243, 245, 247, 248, 252, 260, 266, 269, 277, 283, 307, 315, 321, 323, 324, 325, 334, 343, 345, 347, 376, 418, 428, 432, 467, 476, 489, 501, 512, 521, 524, 542, 560, 570, 584, 585, 593, 605, 633, 647, 766, 768], "L": [-57, -38, 79, 79, 84, 85, 88, 89, 89, 92, 93, 96, 99, 103, 104, 105, 107, 123, 132, 136, 140, 143, 144, 145, 148, 150, 150, 153, 156, 174, 178, 180, 190, 208, 208, 211, 215, 225, 229, 240, 245, 247, 250, 254, 255, 257, 263, 267, 273, 277, 290, 294, 296, 297, 306, 310, 367, 369, 378, 379, 402, 405, 410, 411, 437, 438, 476, 479, 485, 488, 530, 532, 535, 536, 549, 552, 562, 564, 578, 580, 624, 626, 763, 765], "A": [-54, -54, 75, 75, 83, 83, 83, 88, 98, 100, 100, 102, 102, 103, 112, 112, 112, 114, 114, 132, 140, 140, 144, 145, 145, 149, 153, 154, 154, 174, 174, 178, 191, 206, 208, 209, 211, 238, 238, 245, 245, 251, 253, 255, 255, 257, 262, 264, 264, 274, 274, 292, 292, 308, 309, 314, 368, 368, 369, 369, 408, 408, 409, 409, 451, 452, 474, 474, 476, 476, 535, 535, 536, 536, 538, 540, 577, 577, 579, 579, 621, 623, 763, 765]}, "dispersion_cm-1": {"(ζ, 0, 0)": {"ζ = 0": [-126, -125, -102, 0, 0, 0, 80, 83, 83, 94, 95, 95, 95, 98, 106, 106, 113, 113, 117, 117, 126, 132, 135, 135, 148, 152, 152, 153, 153, 166, 166, 166, 192, 192, 192, 218, 218, 224, 227, 234, 234, 241, 242, 242, 248, 258, 258, 262, 269, 270, 270, 274, 304, 304, 320, 320, 320, 324, 336, 343, 347, 347, 376, 376, 425, 425, 470, 470, 499, 499, 502, 502, 542, 542, 545, 571, 579, 584, 584, 599, 631, 631, 764, 769], "ζ = 1/4*": [-129, -126, -102, 29, 32, 50, 70, 82, 83, 85, 90, 93, 94, 98, 105, 106, 113, 115, 116, 119, 125, 130, 131, 137, 148, 153, 153, 158, 159, 165, 170, 176, 189, 192, 192, 215, 220, 225, 229, 234, 235, 242, 244, 245, 246, 252, 254, 260, 268, 269, 275, 278, 306, 310, 320, 321, 324, 325, 334, 343, 346, 347, 376, 397, 426, 429, 469, 473, 492, 502, 506, 510, 534, 542, 551, 576, 578, 584, 594, 597, 633, 637, 765, 769], "ζ = 1/2": [-132, -126, -100, 54, 56, 57, 60, 81, 83, 86, 87, 97, 99, 101, 103, 104, 110, 111, 118, 118, 122, 124, 130, 138, 147, 152, 153, 154, 164, 165, 178, 182, 187, 193, 196, 206, 221, 230, 231, 234, 235, 241, 243, 245, 247, 248, 252, 260, 266, 269, 277, 283, 307, 315, 321, 323, 324, 325, 334, 343, 345, 347, 376, 418, 428, 432, 467, 476, 489, 501, 512, 521, 524, 542, 560, 570, 584, 585, 593, 605, 633, 647, 766, 768]}, "(ζ, ζ, 0)": {"ζ = 0": [-126, -125, -102, 0, 0, 0, 80, 83, 83, 94, 95, 95, 95, 98, 106, 106, 113, 113, 117, 117, 126, 132, 135, 135, 148, 152, 152, 153, 153, 166, 166, 166, 192, 192, 192, 218, 218, 224, 227, 234, 234, 241, 242, 242, 248, 258, 258, 262, 269, 270, 270, 274, 304, 304, 320, 320, 320, 324, 336, 343, 347, 347, 376, 376, 425, 425, 470, 470, 499, 499, 502, 502, 542, 542, 545, 571, 579, 584, 584, 599, 631, 631, 764, 769], "ζ = 1/3*": [-129, -129, -99, 58, 59, 62, 63, 65, 73, 88, 92, 99, 100, 105, 105, 109, 109, 110, 120, 121, 122, 123, 124, 129, 145, 153, 154, 158, 159, 176, 177, 178, 191, 191, 197, 198, 223, 231, 233, 234, 235, 241, 243, 245, 248, 249, 252, 253, 273, 273, 274, 277, 315, 319, 320, 321, 323, 325, 331, 343, 345, 346, 377, 424, 426, 432, 467, 479, 481, 501, 517, 518, 532, 542, 564, 565, 582, 589, 590, 621, 623, 647, 766, 768], "ζ = 1/2": [-132, -126, -100, 54, 56, 57, 60, 81, 83, 86, 87, 97, 99, 101, 103, 104, 110, 111, 118, 118, 122, 124, 130, 138, 147, 152, 153, 154, 164, 165, 178, 182, 187, 193, 196, 206, 221, 230, 231, 234, 235, 241, 243, 245, 247, 248, 252, 260, 266, 269, 277, 283, 307, 315, 321, 323, 324, 325, 334, 343, 345, 347, 376, 418, 428, 432, 467, 476, 489, 501, 512, 521, 524, 542, 560, 570, 584, 585, 593, 605, 633, 647, 766, 768]}, "(0, 0, ζ)": {"ζ = 0": [-126, -125, -102, 0, 0, 0, 80, 83, 83, 94, 95, 95, 95, 98, 106, 106, 113, 113, 117, 117, 126, 132, 135, 135, 148, 152, 152, 153, 153, 166, 166, 166, 192, 192, 192, 218, 218, 224, 227, 234, 234, 241, 242, 242, 248, 258, 258, 262, 269, 270, 270, 274, 304, 304, 320, 320, 320, 324, 336, 343, 347, 347, 376, 376, 425, 425, 470, 470, 499, 499, 502, 502, 542, 542, 545, 571, 579, 584, 584, 599, 631, 631, 764, 769], "ζ = 1/4*": [-20, -20, 50, 50, 74, 88, 89, 90, 95, 97, 99, 99, 101, 101, 105, 109, 109, 111, 111, 124, 129, 129, 129, 145, 148, 148, 149, 149, 154, 156, 158, 158, 187, 196, 219, 219, 219, 224, 224, 236, 236, 243, 243, 244, 248, 248, 260, 264, 268, 281, 284, 284, 297, 297, 309, 325, 347, 348, 358, 360, 385, 386, 391, 401, 419, 419, 467, 467, 492, 492, 511, 511, 540, 548, 548, 564, 571, 571, 586, 615, 616, 619, 765, 769], "ζ = 1/2": [-54, -54, 75, 75, 83, 83, 83, 88, 98, 100, 100, 102, 102, 103, 112, 112, 112, 114, 114, 132, 140, 140, 144, 145, 145, 149, 153, 154, 154, 174, 174, 178, 191, 206, 208, 209, 211, 238, 238, 245, 245, 251, 253, 255, 255, 257, 262, 264, 264, 274, 274, 292, 292, 308, 309, 314, 368, 368, 369, 369, 408, 408, 409, 409, 451, 452, 474, 474, 476, 476, 535, 535, 536, 536, 538, 540, 577, 577, 579, 579, 621, 623, 763, 765]}}, "density_of_states": {"bin_width_cm-1": 40, "percent_of_modes": [1, 4, 15, 13, 5, 9, 11, 6, 4, 4, 4, 2, 4, 5, 4, 3, 0, 0, 0, 2], "percent_imaginary": 2.3}, "mean_frequency_cm-1": null, "zero_point_energy_meV_per_atom": null, "vibrational_entropy_J_per_K_mol_atoms": null, "isochoric_heat_capacity_J_per_K_mol_atoms": null}, "ground_state": {"method": "r²SCAN", "program": "our DFT code", "energy_above_hull_meV_per_atom": 0, "magnetic_order": "antiferromagnetic"}, "notes_on_the_results": {"notes": ["No Born charges could be had, so the LO–TO splitting is left out near Γ, and the top of each band of modes may be too low. So may the highest frequency, and any gap between the bands may be too wide or not be real.", "There are imaginary modes at 8 of the 8 wavevectors that were calculated. The lowest calculated mode is 132i cm⁻¹ at M. It has 95% of its kinetic energy on S, and moves the atoms mostly along c. S moves furthest. So the crystal would distort at 0 K, unless zero-point motion prevents it. Heat can make such a structure stable, which harmonic phonons can't show.", "The sums over the modes don't count as values, since they need every mode to be real. With every imaginary mode, which is 2.3% of all, taken as a real one of the same size, the sums over the zone give a mean frequency of 283 cm⁻¹, a zero-point energy of 52.7 meV per atom, and at 298 K an entropy of 25.2 and a heat capacity of 20.8 J/(K·mol of atoms). The lowest gap in the spectrum runs from 453 to 463 cm⁻¹.", "The forces are those of its calculated antiferromagnetic order at 0 K.", "The remaining notes are on the crystal's structure and ground state.", "Without a U, the gap in r²SCAN of a compound with moments on an open d shell can be several times too narrow."]}, "run_times": {"this_property": ["Our DFT code, r²SCAN single point, 141 runs (56 atoms, 96 k-points, spin-polarised): 2.3 to 5.4 min each on 16 vCPUs (AMD EPYC), summing to 9.2 h.", "Our DFT code, r²SCAN single point, 273 runs (112 atoms, 48 k-points, spin-polarised): 4.0 to 11 min each on 32 vCPUs (AMD EPYC), summing to 26 h.", "Our DFT code, PBEsol+U single point, 8 runs (56 atoms, spin-polarised): from 28 s (16 k-points) to 80 s (48 k-points) on 16 vCPUs (AMD EPYC), summing to 6.7 min.", "Our DFT code, PBEsol+U search for the lowest filling of the orbitals (56 atoms, 4 k-points, spin-polarised, light settings): 4.5 min on 4 vCPUs (AMD EPYC).", "Our DFT code, PBEsol+U relaxation (56 atoms, 24 k-points, spin-polarised, 6 steps): 93 s on 16 vCPUs (AMD EPYC).", "Our DFT code, PBEsol+U single point with band energies, 3 runs (56 atoms, 48 k-points, spin-polarised): from 2.3 min (bands at 17 k-points) to 4.1 min (bands at 75 k-points) on 16 vCPUs (AMD EPYC), summing to 9.6 min.", "phonopy, phonon spectrum and thermal properties from given force constants (28 atoms): 3 s on 4 vCPUs (AMD EPYC).", "phonopy, phonon density of states from given force constants (28 atoms): 2 s on 4 vCPUs (AMD EPYC).", "phonopy, phonon dispersion from given force constants (28 atoms): 1 s on 4 vCPUs (AMD EPYC).", "Together these used 996 vCPU-hours."]}}